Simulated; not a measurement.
{"formula": "Bi2MnS4", "space_group": "Fd-3m", "property": "orbital make-up of the electronic states", "method": {"name": "r²SCAN+rVV10, with Löwdin's projections of the states", "program": "our DFT code", "known_error": "In our tests on 61 crystals, our DFT code and VASP agreed within 0.05 eV on a centre and 1 point on a share nine times in ten, but another choice of orbitals often changes a share by 10 to 60% of itself, and typically moves a centre by 0.1 eV, or by 0.3 for an early metal's d and 0.7 for a metal's p."}, "notes": ["Our DFT code projects the states on free atoms' orbitals, made orthogonal by Löwdin's method, and our own script averages over energy, so counts and shares are approximate.", "A shell's centre is the mean energy of the middle 80% of its filled states, over all its element's atoms, and its marks are the means around their 10% and 90% points. Its count includes its share of the bonds, so a formally empty shell has one too.", "Energies are from the valence-band top, and states are counted down to −12 eV, or −17 for Bi 6s, Bi 6p and S 3p. A shell may have gaps between its marks, so its centre is a mean and needn't be a level. Weight in a distant band can pull a mark far out, and the centre too.", "The shares of the highest filled and the lowest empty state are means over any states that are degenerate with them. Those within 0.3 eV can differ, since a flatter band nearby can outweigh that state.", "The rest of the states lies in shells that aren't named, such as most elements' outer s, or in no orbital, as between the atoms. At the lowest empty state it is so large that the named shells are a poor description. Most metals' empty p shells aren't projected on, so their neighbours' counts and shares take in part of that weight.", "These states are calculated without spin–orbit coupling, which would split Bi 6p.", "The remaining notes are on the crystal's structure and ground state.", "Without spin–orbit coupling, the gap in r²SCAN+rVV10 of a compound of Pb, Bi or Po can be far wider than the real one, as it is in PbTe and Bi₂Te₃.", "With spin–orbit coupling a gap in r²SCAN+rVV10 is usually too narrow, so it needn't be nearer the real one than the gap without.", "r²SCAN+rVV10 can choose the wrong magnetic order, or give one to a crystal that really has none."], "caution": "The crystal's structure or ground state is in some doubt; see the notes after the results.", "values": {"filled_shells": {"Bi 6s": {"electrons_per_atom": 2.0, "centre_eV": -9.81, "lower_mark_eV": -13.6, "upper_mark_eV": -2.1}, "Bi 6p": {"electrons_per_atom": 2.1, "centre_eV": null, "lower_mark_eV": null, "upper_mark_eV": -1.9}, "Mn 3d": {"electrons_per_atom": 5.3, "centre_eV": -2.48, "lower_mark_eV": -3.9, "upper_mark_eV": -0.7}, "S 3p": {"electrons_per_atom": 4.8, "centre_eV": -2.36, "lower_mark_eV": -4.7, "upper_mark_eV": -0.5}}, "shares_within_0.3_eV_of_the_valence_band_top_percent": {"S 3p": 73, "Mn 3d": 12, "Bi 6s": 11, "Bi 6p": 2, "the rest": 3}, "shares_within_0.3_eV_of_the_conduction_band_bottom_percent": {"Bi 6p": 45, "S 3p": 12, "Mn 3d": 9, "the rest": 34}, "shares_of_the_highest_filled_state_percent": {"S 3p": 73, "Bi 6s": 12, "Mn 3d": 11, "Bi 6p": 2, "the rest": 2}, "shares_of_the_lowest_empty_state_percent": {"Bi 6p": 39, "S 3p": 12, "the rest": 49}}, "structure": {"origin_choice": 2, "cell": {"a": 11.227}, "sites": [["Bi", "16c", 0, 0, 0], ["Mn", "8b", 0.375, 0.375, 0.375], ["S", "32e", 0.2505, 0.2505, 0.2505]], "relaxed_in": "r²SCAN+rVV10", "starting_structure": "a calculated one from the Alexandria database"}, "ground_state": {"method": "r²SCAN+rVV10", "program": "our DFT code", "energy_above_hull_meV_per_atom": 49, "magnetic_order": "antiferromagnetic"}, "notes_on_the_results": {"notes": ["Part of Bi 6p lies far down, among the s bands, which pull its lower mark down to −12.5 eV, and can pull its centre too, which comes out at −4.50 eV, so neither is given as a value.", "The remaining notes are on the crystal's structure and ground state.", "Another structure of this formula, one built by analogy with a form of MnSb₂S₄, in space group C2/m, lies 49 meV per atom below the crystal."]}, "run_times": {"this_property": ["Our DFT code, r²SCAN+rVV10 single point with density of states (14 atoms, 4×4×4 k-mesh, 9×9×9 k-mesh for the density of states, spin-polarised): 40 s on 16 vCPUs (AMD EPYC)."]}}